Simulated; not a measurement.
{"formula": "Ba2CaCo2O6", "space_group": "R-3m", "property": "relaxed structure and formation energy", "method": {"name": "r²SCAN+U (U = 2.3 eV on Co)", "program": "dft", "known_error": "On oxides and halides with a U in our tests, it missed measured formation enthalpies by 0.03 eV per atom and volumes by 1% on average. Its competing phases and elements may have used any of our builds. Put on one zero, their energies agreed within 0.13 meV per atom in nine of ten, but about one magnetic run in fifty ended in another state."}, "notes": ["The hull is built from a list of measured and predicted phases of these elements, in the same method. Most of those were relaxed by a learned potential and then loosely by DFT, which in a few left the potential's cell as it was.", "The energies of the metals with a U, and of O₂, F₂ and Cl₂, each have a shift that is fitted to measured formation enthalpies.", "The formation energy is relative to bcc Ba, fcc Ca, Co's fitted energy and O₂'s fitted energy.", "Our list of phases has no other structure of this formula, so none was compared.", "Its gap is called direct or indirect in the zone of the magnetic cell, which is twice as large as the crystal's primitive cell and folds its bands.", "In our tests on oxides, the gap in r²SCAN with a U missed measured ones by 0.5 eV on average, and was about as often too wide as too narrow.", "r²SCAN+U can choose the wrong magnetic order, or give one to a crystal that really has none."], "caution": "Some of these results are doubtful; see the notes after them.", "structure": {"cell": {"a": 5.995, "c": 17.656}, "sites": [["Ba", "6c", 0, 0, 0.2106], ["Ca", "3a", 0, 0, 0], ["Co", "6c", 0, 0, 0.4187], ["O", "18h", 0.1639, 0.8361, 0.089]], "relaxed_in": "r²SCAN+U (U = 2.3 eV on Co)", "before_relaxation": {"source": "a calculated one from the Alexandria database", "space_group": "R-3m", "cell": {"a": 6.047, "c": 17.893}, "sites": [["Ba", "6c", 0, 0, 0.2109], ["Ca", "3a", 0, 0, 0], ["Co", "6c", 0, 0, 0.4194], ["O", "18h", 0.1645, 0.8355, 0.0885]]}}, "values": {"formation_energy_eV_per_atom": -2.2, "energy_above_hull_meV_per_atom": 82, "band_gap_eV": 2.26, "gap_is_direct": false, "least_direct_gap_eV": 2.27, "density_g_per_cm3": 4.79, "volume_Å3_per_atom": 16.66, "magnetic_order": "antiferromagnetic", "kind_of_order_is_decided_in_this_method": true, "net_moment_μB_per_formula_unit": 0.0, "dimensions_of_bonding": 3, "is_polar": false, "nearest_neighbours_Å": {"Co–O": 1.76, "Ca–O": 2.32, "Ba–O": 2.74}, "neighbours": {"Ba": "9 O (3 at 2.74 and 6 at 3.06 Å)", "Ca": "6 O at 2.32 Å [CaO₆ octahedron, angles 79 to 101°]", "Co": "3 O at 1.76 Å [CoO₃ trigonal plane]", "O": "1 Co at 1.76 Å, 1 Ca at 2.32 Å and 3 Ba (1 at 2.74 and 2 at 3.06 Å)"}, "shortest_distances_of_other_pairs_Å": {"Co–Co": 2.87, "Ba–Co": 3.52, "Ba–Ca": 3.72, "Ca–Co": 3.78, "Ba–Ba": 3.79}, "lowest_mixture_of_other_formulas": [{"formula": "Ba2Co2O5", "space_group": "P2_1", "share_of_atoms": 0.818, "formation_energy_eV_per_atom": -2.057, "structure_is_from": "our own calculations"}, {"formula": "CaO", "space_group": "Fm-3m", "share_of_atoms": 0.182, "formation_energy_eV_per_atom": -3.293, "structure_is_from": "the Materials Project"}], "energy_above_that_mixture_meV_per_atom": 82}, "notes_on_the_results": {"notes": ["A learned potential took the relaxation's first steps, and DFT finished it. Its relaxation looked for no distortion of lower symmetry, except any that an order of spins or orbitals brings. A separate calculation of its harmonic phonons, in the same method, gave an imaginary mode. That may mean that the crystal would distort at 0 K, but in a metal or a magnet it can also be only an error of that calculation. These values are for the structure as given.", "Through its 9 O, Ba shares faces with 3 Ba and 1 Ca, edges with 3 Ca and 3 Co, and corners with 6 Ba and 3 Co. Through its 6 O, Ca shares faces with 2 Ba, edges with 6 Ba, and corners with 6 Co. Through its 3 O, Co shares edges with 3 Ba, and corners with 3 Ba and 3 Ca.", "Occupations of the d shells' natural orbitals, out of 1 for each spin, with U = 2.3 eV on Co: Co, majority 1.00 × 2, 0.99 × 2, 0.97 and minority 0.94, 0.38 × 2, 0.19 × 2.", "The electrons with a U may settle in several states, and this is the lowest that a search found in this cell."]}, "run_times": {"relaxation_and_ground_state": ["The learned potential PET-OMat, first guess at the structure, which DFT may not use (11 atoms): 9 s on 4 vCPUs (AMD EPYC).", "r²SCAN+U single point, 14 runs: from 7 s (11 atoms, 50 k-points, light settings) to 27 s (11 atoms, 256 k-points, spin-polarised) on 4 vCPUs (AMD EPYC), summing to 3.4 min.", "r²SCAN+U single point, 5 runs (22 atoms, spin-polarised): from 7 s (32 k-points, light settings) to 15 s (128 k-points) on 16 vCPUs (AMD EPYC), summing to 51 s.", "r²SCAN+U search for the lowest filling of the orbitals, 2 runs (spin-polarised, light settings): 17 s (11 atoms, 16 k-points) and 19 s (22 atoms, 8 k-points) on 4 vCPUs (AMD EPYC).", "r²SCAN+U relaxation, 2 runs (11 atoms, 4×4×4 k-mesh): 16 s (7 steps) and 20 s (spin-polarised, 5 steps) on 4 vCPUs (AMD EPYC).", "r²SCAN+U single point with band energies, 2 runs (22 atoms, 128 k-points, spin-polarised): 37 s (bands at 46 k-points) and 63 s (bands at 84 k-points) on 16 vCPUs (AMD EPYC).", "Together these used 59 vCPU-minutes."]}}